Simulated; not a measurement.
{"formula": "Sr3MoO6", "space_group": "P2_1/c", "property": "surface energy and band edges", "of": {"face": "(0 1 0)", "termination": "O, with O at 0.39 Å and SrO at 1.14 Å beneath it as cut"}, "method": {"name": "r²SCAN on a slab, with HSE06 for the band edges that are marked so", "program": "dft", "known_error": "In our tests on ten faces, ionisation energies were on average 0.4 eV off in HSE06 and 0.8 in r²SCAN, and up to 1.1 and 1.7 too low (MgO), and seven faces' affinities 0.3 and 0.4 eV off on average, and up to 0.9 and 1.2; the surface energy is untested."}, "notes": ["The band edges are the crystal's own, and leave out the face's states in the gap.", "The cut parts a slightly buckled plane of atoms, and a face that ends in the whole plane can have very different values.", "The cut breaks 16.5 Sr–O (2.42 to 2.83 Å) and 4.1 Mo–O (1.94 Å) bonds per nm², for the two new faces together.", "The slab is bare and stoichiometric. A learned potential (PET-OMat) chose its cut and starting positions, from which r²SCAN relaxed it, with its middle held. A reconstruction may have been missed.", "The remaining notes are on the crystal's structure and ground state.", "The gap in r²SCAN is typically 20 to 30% too narrow, by our tests."], "structure": {"cell": {"a": 5.809, "b": 6.07, "c": 10.154, "beta": 124.84}, "sites": [["Sr", "2a", 0, 0, 0], ["Sr", "4e", 0.2598, 0.0532, 0.7453], ["Mo", "2d", 0.5, 0, 0.5], ["O", "4e", 0.1805, 0.0465, 0.2828], ["O", "4e", 0.2752, 0.6727, 0.0449], ["O", "4e", 0.3989, 0.2369, 0.0646]], "relaxed_in": "r²SCAN", "starting_structure": "a calculated one from the Alexandria database", "slab": {"atoms": 60, "thickness_A": 18.2, "surface_cell": {"a": 5.81, "b": 8.33, "gamma": 90.1}}}, "values": {"surface_energy_J_per_m2": 0.86, "ionisation_energy_eV": 5.98, "electron_affinity_eV": 3.28, "ionisation_energy_hse06_eV": 6.73, "electron_affinity_hse06_eV": 3.03, "gap_at_face_eV": 1.81, "filled_surface_states_above_valence_top_eV": 0.89, "tensile_surface_stress_averaged_over_directions_N_per_m": 0.4, "outer_atoms_move_out_from_slab_middle_A": {"O": -0.46}}, "ground_state": {"method": "r²SCAN", "program": "dft", "energy_above_hull_meV_per_atom": 13, "magnetic_order": "none"}, "notes_on_the_results": {"notes": ["The remaining notes are on the crystal's structure and ground state.", "The crystal lies 13 meV per atom above another structure of this formula, one built by analogy with a form of Sr₃WO₆, in space group P1."]}, "run_times": {"this_property": ["The learned potential PET-OMat, first guess at the structure, which DFT may not use (20 atoms): 10 s on 4 vCPUs (Intel Xeon).", "The learned potential PET-OMat, screening and relaxations of candidate slabs, 4 runs (at most 128 atoms): from 1.8 min (1 face) to 11 min (14 faces) on 16 vCPUs, summing to 18 min.", "r²SCAN relaxation in a fixed cell, 6 runs (cell with vacuum): from 28 s (40 atoms, 6 k-points, 8 steps) to 53 s (60 atoms, 9 k-points, 8 steps) on 16 vCPUs (AMD EPYC), summing to 3.9 min.", "r²SCAN single point, 7 runs (cell with vacuum): from 26 s (40 atoms, 12 k-points) to 69 s (60 atoms, 16 k-points) on 16 vCPUs (AMD EPYC), summing to 4.9 min.", "r²SCAN single point, 6 runs: from 14 s (20 atoms, 48 k-points) to 43 s (40 atoms, 6 k-points, cell with vacuum) on 4 vCPUs (AMD EPYC), summing to 2.6 min.", "r²SCAN single point with band energies, 3 runs (60 atoms, cell with vacuum): from 68 s (12 k-points, bands at 16 k-points) to 1.8 min (16 k-points, bands at 29 k-points) on 16 vCPUs (AMD EPYC), summing to 4.6 min.", "r²SCAN single point with band energies, 2 runs (20 atoms, bands at 1 k-point): 10 s (36 k-points) and 11 s (24 k-points) on 4 vCPUs (AMD EPYC).", "HSE06 single point with band energies (20 atoms, 36 k-points, bands at 5 k-points): 32 s on 16 vCPUs (AMD EPYC).", "HSE06 single point, 3 runs (40 atoms, cell with vacuum): from 5.6 min to 12 min (both of those: 6 k-points) on 16 vCPUs (AMD EPYC), summing to 30 min.", "Together these used 17 vCPU-hours.", "These runs were for 3 cuts of its faces together."]}}